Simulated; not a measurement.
{"formula": "Zn2SeS", "space_group": "P3m1", "property": "point defect", "of": {"defect": "Se on Zn's site", "site": ["Zn", "1b", "1/3", "2/3", 0.4775]}, "method": {"name": "HSE06 supercell at one k-point, with the atoms held where r²SCAN left them after a search in PBEsol, and corrected for its size", "program": "VASP 6.6.1, with our DFT code for the band gap and the permittivities, and pydefect 0.10.1 for the correction", "known_error": "This sort of defect wasn't checked systematically, but donors' levels deeper than 0.1 eV were 0.3 eV from measured ones on average, and anion vacancies' 0.5 eV."}, "notes": ["Only the nearest neighbours are listed, so longer bonds may be left out.", "The remaining notes are on the crystal's structure and ground state.", "The gap in r²SCAN is typically 20 to 30% too narrow, by our tests."], "caution": "Some of these results are doubtful; see the notes after them.", "structure": {"cell": {"a": 3.903, "c": 6.411}, "sites": [["Zn", "1a", 0, 0, 0], ["Zn", "1b", "1/3", "2/3", 0.4775], ["Se", "1a", 0, 0, 0.6166], ["S", "1b", "1/3", "2/3", 0.1136]], "relaxed_in": "r²SCAN", "starting_structure": "a calculated one from the Open Quantum Materials Database"}, "values": {"host_band_gap_eV": 2.66, "stable_charges": [2, 1, 0, -2], "transition_levels": [{"charges": "+2/+1", "above_valence_band_eV": 0.3, "below_conduction_band_eV": 2.36}, {"charges": "+1/0", "above_valence_band_eV": 0.71, "below_conduction_band_eV": 1.95}, {"charges": "0/-2", "above_valence_band_eV": 1.78, "below_conduction_band_eV": 0.88}]}, "ground_state": {"method": "r²SCAN", "program": "our DFT code", "energy_above_hull_meV_per_atom": 16, "magnetic_order": "none"}, "notes_on_the_results": {"notes": ["Charges from +4 to −2 were calculated, in a supercell of 48 atoms whose images lie 10.1 Å apart. There, at one mean-value k-point, away from Γ, VASP relaxed 26 defect structures with PBEsol, and then, with r²SCAN, the best at each charge that the defect held. A relaxation stops, often at its first step in the second functional, once it is predicted to gain under 4 meV more in the first or 8 meV in the second, and that gain is counted. One that runs out of steps may have up to 50 meV left. The size correction (after Kumagai and Oba) uses a static permittivity of 8.7 to 9.2 by axis. Of two sites it is on the one that is lowest at a charge of +4, by 0.53 eV in PBEsol. Its other charges were started only there, and on another site its levels may differ.", "VASP then ran HSE06 on five of the defect's structures and on the perfect cell, with the atoms held. Those are the states that were stable in r²SCAN or might become so, and the hybrid hasn't tested any other charge. The valence-band top is the perfect cell's highest level, moved by r²SCAN's step from its k-point to the true top, and the gap of 2.7 eV is HSE06's by our DFT code.", "As the Fermi level rises through the gap, the defect's charge goes from +2 to +1, then 0, then −2. (+2/+1) lies 0.30 eV above the valence-band top and 2.36 eV below the conduction-band bottom. (+1/0) lies 0.71 eV above the valence-band top and 1.95 eV below the conduction-band bottom. (0/−2) lies 1.78 eV above the valence-band top and 0.88 eV below the conduction-band bottom. It takes more than one electron at once (negative U), and there the charge −1 lies 0.12 eV higher.", "Counting from the valence-band top, the study from r²SCAN's energies, in the same gap, has (+2/+1) at 0.29 eV; (+1/0) at 0.76 eV; (0/−2) at 1.72 eV.", "At a charge of +2, it has 3 Se at 2.47 to 2.51 Å and 1 S at 2.64 Å, where Zn had 1 S at 2.33 Å and 3 Se at 2.42 Å. At a charge of +1, with one unpaired electron and 85% of the atoms' spin on two Se, it has 3 Se at 2.48 to 2.98 Å and 1 S at 2.54 Å, where Zn had 1 S at 2.33 Å and 3 Se at 2.42 Å, and lies 0.6 Å off the site. At a charge of 0, it has 1 S at 2.48 Å and 2 Se at 2.50 Å, where Zn had 1 S at 2.33 Å and 3 Se at 2.42 Å (of which 1 Se is now 3.26 Å away), and lies 0.9 Å off the site. At a charge of −2, it has 1 S at 2.25 Å, 1 Zn at 2.37 Å and 1 Se at 2.81 Å, where Zn had 1 S at 2.33 Å and 3 Se at 2.42 Å (of which 2 Se are now 3.42 Å away), and lies 1.5 Å off the site, and one S atom has moved 1.0 Å away from the defect's site.", "That near the valence-band top, and at so high a charge, (+2/+1) may not lie in the gap at all, given the error of the correction for the cell's size.", "HSE06 often makes so wide a gap too narrow, by a few tenths of an eV or, in the widest, by over 2 eV, so levels may lie further from one edge or both than is given, and one just inside the true gap may be missed.", "The remaining notes are on the crystal's structure and ground state.", "Another structure of this formula, one from the Materials Project in space group P-4m2, lies 6 meV per atom below the crystal."]}, "run_times": {"this_property": ["Our DFT code, r²SCAN single point (4 atoms, 144 k-points): 4 s on 4 vCPUs (AMD EPYC).", "Our DFT code, HSE06 single point (4 atoms, 144 k-points): 11 s on 16 vCPUs (AMD EPYC).", "Our DFT code, r²SCAN single point with band energies (4 atoms, 288 k-points, bands at 4 k-points): 7 s on 4 vCPUs (AMD EPYC).", "Our DFT code, r²SCAN DFPT Γ-point phonons, permittivity and Born charges with their ground state (4 atoms, 240 k-points, further k-points of its own for the field's response): 36 s on 4 vCPUs (AMD EPYC).", "pydefect, finite-size charge corrections, 28 runs: 2 to 3 s each on 4 vCPUs, summing to 74 s.", "Its runs, timed or not, include those on the perfect crystal, and the semilocal search for the defect's structures."]}}